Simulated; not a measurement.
{"formula": "PbCrSbO6", "space_group": "P-31c", "property": "Mössbauer parameters", "of": {"nucleus": "121Sb"}, "method": {"name": "r²SCAN", "program": "dft", "known_error": "In our tests its isomer shifts missed 16 measured ones by 0.5 mm/s on average, and its quadrupole couplings missed 83 measured ones of various elements, three of them Sb's, by 10% in the median."}, "notes": ["The parameters are for atoms at rest. Velocities are for the γ ray of 37.13 keV. They are calculated without the U, on the structure and in the magnetic order that r²SCAN+U gave. The coupling is eQVzz, for the ground level's tabulated quadrupole moment Q of −543 mb (Stone, IAEA, INDC(NDS)-0833, 2021).", "The hyperfine field rests on the calculated magnetic order, leaves out its orbital and dipolar parts, and isn't given as a value. At Sb in Pd₂MnSb it was 15% too large (Phys. Rev. C 13, OSTI 7362589).", "The isomer shift is against InSb, from the density at the nucleus by a straight line that is fitted to the measured shifts of 16 sites. In our tests that line put InSb itself at +0.47 mm/s, and not at zero. How well it ranks similar crystals hasn't been tested.", "Spin–orbit coupling is left out, which can move the gradients at and beside Pb and Sb. In our tests it moved some heavy elements' by next to nothing, and Bi's in Bi₂Se₃ by over half.", "The gradients are those of the magnetic state, whose order, uneven filling of the orbitals or slight distortion can give a site a gradient or an asymmetry that the structure's symmetry forbids.", "The remaining notes are on the crystal's structure and ground state.", "In our tests on oxides, the gap in r²SCAN with a U missed measured ones by 0.5 eV on average, and was about as often too wide as too narrow.", "r²SCAN+U can choose the wrong magnetic order, or give one to a crystal that really has none."], "caution": "The crystal's structure or ground state is in some doubt; see the notes after the results.", "values": {"sites": {"Sb": {"isomer_shift_mm_per_s": 7.75, "quadrupole_coupling_mm_per_s": -1.89, "Vzz_1e21_V_per_m2": 4.32, "asymmetry": 0.02, "Vzz_axis": "along c", "contact_hyperfine_field_T": null}}}, "structure": {"cell": {"a": 5.164, "c": 9.184}, "sites": [["Pb", "2b", 0, 0, 0], ["Cr", "2c", "1/3", "2/3", 0.25], ["Sb", "2d", "2/3", "1/3", 0.25], ["O", "12i", 0.0011, 0.3558, 0.1339]], "relaxed_in": "r²SCAN+U (U = 1 eV on Cr)", "starting_structure": "a calculated one from the Alexandria database"}, "ground_state": {"method": "r²SCAN+U", "program": "dft", "energy_above_hull_meV_per_atom": 79, "magnetic_order": "antiferromagnetic"}, "notes_on_the_results": {"notes": ["At Sb the calculation gives a contact hyperfine field of size 11.9 T.", "By Löwdin's projections, Sb's valence shell holds 1.00 s and 1.77 p electrons, of which the p orbital along the axis of Vzz holds 0.58 electrons, and the two across it 0.59 each on average. These counts move charge from anions to cations, so they compare only between sites with like neighbours, and to about 0.03 electron. In our tests an imbalance of under 0.2 electron followed the gradient poorly. In a few test crystals an s electron was worth about −19 mm/s of shift, and a p electron +1.", "The remaining notes are on the crystal's structure and ground state.", "The electrons with a U may settle in several states, and this is the lowest that a search found in this cell.", "The ground state's band edges weren't searched for again with spin–orbit coupling, so its gap with that may be too wide."]}, "run_times": {"this_property": ["r²SCAN single point, 3 runs (36 atoms, spin-polarised): from 30 s (24 k-points) to 3.9 min (224 k-points) on 16 vCPUs (Intel Xeon), summing to 8.0 min.", "r²SCAN single point with electric field gradients, 2 runs (36 atoms, spin-polarised): 75 s (128 k-points) and 2.5 min (224 k-points) on 16 vCPUs (Intel Xeon).", "Together these used 3.1 vCPU-hours."]}}